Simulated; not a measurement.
{"formula": "AcMnGeO5", "space_group": "C2/c", "property": "band gap", "method": {"name": "HSE06, without phonons or spin–orbit coupling, but for the values that name the coupling", "program": "dft", "known_error": "In our tests on 44 magnetic insulators of 3d metals, HSE06 missed the measured gap, mostly an edge of absorption, by 0.7 eV on average, and was usually too wide."}, "notes": ["Whether the gap is direct is judged in the zone of the magnetic cell, which is twice as large as the crystal's primitive cell and folds its bands.", "Excitations within a partly filled d shell can absorb light far below this gap.", "That is with the moments along c, and is only an estimate, since a magnet's band edges may be other states in the two methods.", "The remaining notes are on the crystal's structure and ground state.", "r²SCAN+U can choose the wrong magnetic order, or give one to a crystal that really has none."], "values": {"band_gap_eV": 3.61, "gap_type": "indirect", "least_direct_gap_eV": 3.91, "band_gap_with_spin_orbit_eV": 3.6, "sizes_of_the_largest_moments_within_atomic_spheres_μB": {"Mn": 3.23}}, "structure": {"cell": {"a": 7.002, "b": 9.241, "c": 6.934, "beta": 108.46}, "sites": [["Mn", "4a", 0, 0, 0], ["Ac", "4e", 0, 0.3423, 0.25], ["Ge", "4e", 0, 0.6996, 0.25], ["O", "4e", 0, 0.071, 0.25], ["O", "8f", 0.1149, 0.1907, 0.6096], ["O", "8f", 0.1599, 0.4136, 0.9353]], "relaxed_in": "r²SCAN+U (U = 1.7 eV on Mn)", "starting_structure": "a guess, made by putting other elements into another crystal's structure, and relaxing or resizing it with learned potentials"}, "ground_state": {"method": "r²SCAN+U", "program": "dft", "energy_above_hull_meV_per_atom": 0, "band_gap_eV": 2.26, "band_gap_with_spin_orbit_eV": 2.26, "magnetic_order": "antiferromagnetic"}, "notes_on_the_results": {"notes": ["The gap with spin–orbit coupling is HSE06's, less the 0.01 eV that the coupling takes from the gap in r²SCAN+U on this structure.", "The remaining notes are on the crystal's structure and ground state.", "The crystal's relaxation began in space group P-1 with 16 atoms in the primitive cell, and ended within 0.03 Å of the higher symmetry of space group C2/c."]}, "run_times": {"this_property": ["HSE06 single point with band energies (32 atoms, 8 k-points, bands at 2 k-points, spin-polarised): 60 s on 32 vCPUs (Intel Xeon)."]}}